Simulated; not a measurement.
{"formula": "Tl2Ni3PtSe6", "space_group": "P-3m1", "property": "refractive index and optical absorption", "method": {"name": "r²SCAN by independent particles, moved to HSE06's gap, without excitons, local fields, phonons or spin–orbit coupling", "program": "dft"}, "notes": ["The onsets share the error of HSE06's gap. In our tests on eight compounds of Cr, Fe, Co or Ni without moments, HSE06's gap was always wider than the measured one, by 0.5 to 2.3 eV, about as much as it lay above plain r²SCAN's.", "Coordinates of k are in the reciprocal axes of the conventional cell."], "caution": "Some of these results are doubtful; see the notes after them.", "structure": {"cell": {"a": 7.205, "c": 5.998}, "sites": [["Tl", "2d", "1/3", "2/3", 0.3372], ["Ni", "3e", 0.5, 0, 0], ["Pt", "1a", 0, 0, 0], ["Se", "6i", 0.1767, 0.8233, 0.8019]], "relaxed_in": "r²SCAN", "starting_structure": "a calculated one from the Open Quantum Materials Database"}, "values": {"refractive_index_at_long_wavelengths": 3.85, "electronic_permittivity": 14.9, "refractive_index_at_589_nm": 4.84, "refractive_index_at_589_nm_by_polarisation": {"across c": 5.07, "along c": 4.38}, "birefringence_at_long_wavelengths": 0.415, "birefringence_at_589_nm": 0.695, "abbe_number": null, "onset_of_direct_absorption_at_1_per_μm_eV": 1.46, "onset_above_band_gap_eV": 0.53, "onset_of_direct_absorption_at_10_per_μm_eV": 1.58, "direct_absorption_at_589_nm_per_μm": 37, "efficiency_of_an_ideal_solar_cell_0.5_μm_thick_by_direct_absorption_percent": 18.5}, "ground_state": {"method": "r²SCAN", "program": "dft", "energy_above_hull_meV_per_atom": 11, "magnetic_order": "none"}, "notes_on_the_results": {"notes": ["The shift to HSE06's gap, of 0.75 eV, is probably set by d or f levels. It would then be false for the other transitions, and this spectrum far from the real one.", "Every transition is moved up by 0.75 eV, which makes the least direct gap 1.34 eV, as in HSE06. The band gap in HSE06 is 0.94 eV, and without phonons nothing is absorbed between the two.", "The transition across r²SCAN's least direct gap, at a point near k = (0.35, 0.27, 0.5), is forbidden or nearly so: its Kane energy 2|p|²/m is under 0.01 eV. The first transition at that point whose mean Kane energy is 1 eV or more lies 1.29 eV higher.", "Up to 8 eV, the mean ε₂, smoothed by 0.1 eV, has a peak of 25 at 2.4 eV.", "Light of 589 nm lies above the direct gap, so the index there is the real part of a complex one, which we haven't tested and which can change fast with the wavelength. The mean index doesn't rise from 656 nm to 486, where it is 5.29 and 3.32, so it has no Abbe number.", "Sunlight (AM1.5G) offers 51.5 mA/cm² above the band gap of 0.94 eV, of which a film 500 nm thick on a mirror, with no reflection at its front, absorbs 31.5 by direct transitions. With only the radiative loss of a perfect absorber with that gap, a film's efficiency would be 18.5%. With so indirect a gap a real film also absorbs with a phonon's help, as silicon does, and could be far more efficient. That is as uncertain as the absorption near the edge.", "The shift exceeds the gap that it corrects, so the strength of the absorption near the edge is uncertain. Local fields would lower the index and the absorption most for light polarised perpendicular to its layers. In our tests on four layered semiconductors, that index less the one within the layers was 0.2 to 0.6 too high, so a large birefringence may be half the real one, and a small one many times too small or of the wrong sign. If p, d or f levels of Tl and Pt form a band edge, spin–orbit coupling mixes them, which can brighten a weak or forbidden transition, though not one that parity forbids.", "Spin–orbit coupling, which is left out, narrows the band gap by 0.07 eV, but hardly changes the least direct one.", "The remaining notes are on the crystal's structure and ground state.", "Without spin–orbit coupling, a narrow gap in r²SCAN of a compound of Sb, Te, Hg or Tl can be too wide as well as too narrow."], "on_the_method": {"known_error": "In our test on pyrite, in which so large a shift was set by d levels, this method put the edge of absorption over 1 eV too high."}}, "run_times": {"this_property": ["HSE06 single point with band energies (12 atoms, 80 k-points, bands at 7 k-points): 93 s on 16 vCPUs (Intel Xeon).", "HSE06 single point (12 atoms, 80 k-points): 66 s on 16 vCPUs (Intel Xeon).", "r²SCAN single point with independent-particle optics (12 atoms, 150 k-points, 168 bands, k·p interpolation between the k-points): 2.3 min on 4 vCPUs (Intel Xeon).", "r²SCAN single point with independent-particle optics (12 atoms, 150 k-points, 1 k-point for the optics, 38 empty bands): 52 s on 4 vCPUs (Intel Xeon).", "Together these used 55 vCPU-minutes."]}}